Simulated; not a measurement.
{"formula": "PrTi2Al20", "space_group": "Fd-3m", "property": "plasma frequency and Fermi velocity", "method": {"name": "r²SCAN", "program": "Our DFT code and BoltzTraP2 26.3.1", "known_error": "In our tests on 28 metals, its plasma frequencies missed the measured ones by 13% in the median and were mostly too high, most of all in the magnets Fe and FeSn, at 1.7 and 2.6 times the measured."}, "notes": ["BoltzTraP2 interpolated the bands from 1330 irreducible k-points. The sums over the Fermi surface are at 300 K, without spin–orbit coupling. The plasma frequency is Drude's, unscreened. All electrons are taken to have one mean free path λ, which isn't calculated. Correlations that make electrons heavier are left out.", "The remaining notes are on the crystal's structure and ground state.", "Pr is calculated as trivalent, with its 4f electrons held in the core, so their moment and levels are left out. Its PAW file is pslibrary's, regenerated with an added f projector that was set by agreement with VASP."], "structure": {"origin_choice": 2, "cell": {"a": 14.631}, "sites": [["Pr", "8a", 0.125, 0.125, 0.125], ["Ti", "16d", 0.5, 0.5, 0.5], ["Al", "16c", 0, 0, 0], ["Al", "48f", 0.4869, 0.125, 0.125], ["Al", "96g", 0.059, 0.059, 0.3261]], "relaxed_in": "r²SCAN", "starting_structure": "a measured one from the Crystallography Open Database"}, "values": {"plasma_frequency_eV": 3.04, "rms_fermi_velocity_1e5_m_per_s": 4.75, "resistivity_times_mean_free_path_1e-16_ohm_m2": 28.2}, "ground_state": {"method": "r²SCAN", "program": "our DFT code", "energy_above_hull_meV_per_atom": 1, "magnetic_order_without_4f_moments": "none"}, "notes_on_the_results": {"notes": ["On their own k-mesh, these sums have 0.27 states per eV and atom at the Fermi level."]}, "run_times": {"this_property": ["Our DFT code, r²SCAN single point with band energies, 14 runs (46 atoms, 4×4×4 k-mesh): from 14 s (bands at 10 k-points) to 3.8 min (bands at 665 k-points) on 16 vCPUs (AMD EPYC), summing to 19 min.", "BoltzTraP2, band interpolation and Boltzmann transport, 7 runs (46 atoms, 13 bands): from 4 s (10 irreducible k-points) to 44 s (1,330 irreducible k-points) on 4 vCPUs (AMD EPYC), summing to 84 s.", "Together these used 5.3 vCPU-hours."]}}